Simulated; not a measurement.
{"material": "amorphous Hf₈₇Al₈Si₅ oxide", "family": "amorphous high-κ oxides", "design": {"base": "Hf", "second": "Si", "second_percent": 5, "third": "Al", "third_percent": 8, "fourth": null, "fourth_percent": 0, "nitrogen": 0}, "nominal_atomic_percent": {"Al": 2.7, "Hf": 29.39, "O": 66.22, "Si": 1.69}, "method": "The learned potential PET-MAD-S 1.6 cooled 6 melts of about 99 atoms (starting temperature 4100 to 4400 K) at 91 to 98 K/ps, with its pressure corrected to DFT's, to 45% of their starting temperature, and then to 300 K in a few ps. r²SCAN+rVV10 then relaxed each glass's atoms and volume at 0 K. Springs kept the hot anions from pairing. So fast a quench leaves more disorder than a real glass has, and the composition may really crystallise or unmix. VASP then calculated the cells in r²SCAN+rVV10 at one k-point, without spin. A cell counts as relaxed if no force is over 0.15 eV/Å. A learned potential proposes how the ions follow a strain or a field, and directions in which it slides are pinned. That can leave one cell's modulus a fifth too high. The moduli are Voigt's averages, an upper bound. Neighbours are counted within 1.32 times the cation's usual distance to its three nearest anions, and their means are over the cations. The mean bond length averages each kind of bond's median. The formation energy is from the elements' crystals and molecules, whose runs had their own cutoff and k-meshes, with no correction. The electrons' responses are plain r²SCAN's. The spectrum is of independent electrons on a finer mesh, with the empty bands raised by HSE06's shift. Tauc's line is fitted where α is 30,000 to 200,000 per cm, and no gap is given where it ends well below the cells' lowest transitions. The index is at 633 nm, from ε∞ in a finite field, with that spectrum's dispersion.", "check_against_measurements": {"summary": "Against measurements on dense films and bulk glasses of oxides and oxynitrides, this method's mean error, and its root-mean-square error in a change, were: density 1% low and 5% (45 cases); Young's modulus 18% low and 21% (29 cases); index 1% high and 3% (34 cases); dielectric constant κ 3% low and 37% (76 cases); Tauc gap 13% low and 23% (31 cases, and 1 with no value). Over amorphous materials of all sorts, they were 1% high and 2% for 50 bond lengths, and 1% high and 13% for 53 coordination numbers. No formation energy or thermal conductivity was compared.", "properties": {"density": {"bar": "met", "least_change_taken_as_resolved": "12%"}, "Young's modulus": {"bar": "missed, with an error in a change of 21% (23% among films), against a bar of 11% and 64% for predicting no change", "least_change_taken_as_resolved": "26%"}, "refractive index": {"bar": "missed, with an error in a change of 4.1% among films, against a bar of 3.5% and 19% for predicting no change", "least_change_taken_as_resolved": "7%"}, "dielectric constant κ": {"bar": "missed, with an error in a change of 37% (45% among films), against a bar of 15% and 90% for predicting no change", "least_change_taken_as_resolved": "57%"}, "Tauc gap": {"bar": "missed, with an error in a change of 23%, against a bar of 9% and 39% for predicting no change", "least_change_taken_as_resolved": "26%"}, "mean bond length": {"bar": "missed, with an error in a change of 2.7% among films, against a bar of 2% and 22% for predicting no change", "least_change_taken_as_resolved": "4%"}, "mean coordination number": {"bar": "missed, with an error in a change of 13% (15% among films), against a bar of 10% and 69% for predicting no change", "least_change_taken_as_resolved": "17%"}}}, "density_g_per_cm3": {"mean": 8.765, "standard_error": 0.068, "cells": 6}, "youngs_modulus_gpa": {"mean": 152.701, "standard_error": 7.596, "cells": 5}, "refractive_index": {"mean": 2.036, "standard_error": 0.006, "cells": 4}, "static_dielectric_constant": {"mean": 17.321, "standard_error": 0.415, "cells": 4}, "tauc_gap_ev": {"mean": 5.528, "standard_error": 0.023, "cells": 4}, "mean_coordination": {"mean": 6.179, "standard_error": 0.05, "cells": 6}, "mean_bond_length_angstrom": {"mean": 2.075, "standard_error": 0.003, "cells": 6}, "formation_energy_ev_per_atom": {"mean": -3.65, "standard_error": 0.004, "cells": 6}, "reuss_lower_bound_on_youngs_modulus_gpa": 135.488, "neighbours": {"Al": {"O": {"number": 4.625, "median_distance_angstrom": 1.806}}, "Hf": {"O": {"number": 6.446, "median_distance_angstrom": 2.109}}, "O": {"Al": {"number": 0.188, "median_distance_angstrom": 1.806}, "Hf": {"number": 2.863, "median_distance_angstrom": 2.109}, "Si": {"number": 0.102, "median_distance_angstrom": 1.628}}, "Si": {"O": {"number": 4.0, "median_distance_angstrom": 1.628}}}, "spectrum": {"note": "Near and below the gap it includes the defect states that so fast a quench leaves.", "photon_energy_ev": [4.5, 5.0, 5.5, 6.0, 6.5, 7.0, 7.5, 8.0, 8.5], "epsilon_2": [0.0, 0.0, 0.034, 0.31, 1.151, 2.477, 3.692, 4.611, 4.976]}, "notes_on_the_results": {"remarks": ["Cell 2 gave no elastic constants. They came out unstable, which this method's noise can cause.", "HSE06's highest filled and lowest empty levels at Γ, which may be a defect's, lie 5.54, 5.36, 5.46, 5.30 eV apart in the cells. It puts the six levels on each side of the gap 1.12 eV further apart, on average, than r²SCAN does.", "Tauc's line is fitted to the cells' mean r²SCAN spectrum of independent electrons, raised by that much, where α is 30,000 to 200,000 cm⁻¹. α first reaches 10,000 cm⁻¹ at 5.65 eV and 100,000 cm⁻¹ at 6.35 eV.", "The cells' own indices are 2.051, 2.020, 2.038, 2.035, and those cells' mean density is 8.691 g/cm³."]}, "run_times": ["melt and quench on the learned potential PET-MAD-S 1.6 (with VASP's single points, to correct its pressure), 6 runs (98 to 101 atoms): 6,423 to 7,431 s each on 4 vCPUs (AMD EPYC).", "r²SCAN+rVV10 relaxation in VASP, 6 runs (98 to 101 atoms): 412 to 856 s each on 16 vCPUs (AMD EPYC).", "r²SCAN response to a field in VASP, 4 runs (98 to 101 atoms): 1,271 to 1,674 s each on 16 vCPUs (AMD EPYC).", "r²SCAN+rVV10 force constants in VASP, 4 runs (98 to 101 atoms): 509 to 1,055 s each on 16 vCPUs (AMD EPYC).", "r²SCAN+rVV10 elastic constants in VASP, 5 runs (98 to 101 atoms): 770 to 1,410 s each on 16 vCPUs (AMD EPYC, Intel Xeon).", "HSE06 levels in VASP, 4 runs (98 to 101 atoms): 149 to 354 s each on 16 vCPUs (AMD EPYC, Intel Xeon).", "r²SCAN optical spectrum in VASP, 4 runs (98 to 101 atoms): 462 to 948 s each on 16 vCPUs (AMD EPYC).", "r²SCAN+rVV10 elastic constants in VASP, with no result: 1,170 s on 16 vCPUs (AMD EPYC)."]}